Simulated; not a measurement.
{"formula": "Zr2WNi", "space_group": "P4/mmm", "property": "relaxed structure and formation energy", "method": {"name": "r²SCAN", "program": "our DFT code", "known_error": "On alloys and other crystals with few anions or none in our tests, it missed measured formation enthalpies by 0.05 eV per atom and volumes by 1.5% on average. Its competing phases and elements may have used any of our builds. Put on one zero, their energies agreed within 0.13 meV per atom in nine of ten, but about one magnetic run in fifty ended in another state."}, "notes": ["A learned potential took the relaxation's first steps, and DFT finished it. No distortion of lower symmetry was looked for, except any that an order of spins or orbitals brings, so the crystal may be unstable against one.", "The values with spin–orbit coupling rest on a further run, with no atom moved. All the others leave it out. In our tests on six compounds, our DFT code and VASP differed by 0.01 eV per atom on average in the coupling's effect on the formation energy.", "The hull is built from a list of measured and predicted phases of these elements, in the same method. Most of those were relaxed by a learned potential and then loosely by DFT, which in a few left the potential's cell as it was.", "In our tests the cohesive energies of 22 transition metals missed by 0.4 eV per atom on average, and a compound carries its elements' errors in proportion.", "The states at the Fermi level are averaged over about 0.1 eV.", "The formation energy is relative to ω-Zr (lower in r²SCAN than its usual form), bcc W and ferromagnetic fcc Ni.", "Our list of phases has no other structure of this formula, so none was compared."], "structure": {"cell": {"a": 3.301, "c": 6.459}, "sites": [["Zr", "2g", 0, 0, 0.2534], ["W", "1c", 0.5, 0.5, 0], ["Ni", "1d", 0.5, 0.5, 0.5]], "relaxed_in": "r²SCAN", "before_relaxation": {"source": "a calculated one from the Alexandria database", "space_group": "P4/mmm", "cell": {"a": 3.315, "c": 6.532}, "sites": [["Zr", "2g", 0, 0, 0.2525], ["W", "1c", 0.5, 0.5, 0], ["Ni", "1d", 0.5, 0.5, 0.5]]}}, "values": {"formation_energy_eV_per_atom": -0.08, "energy_above_hull_meV_per_atom": 199, "cohesive_energy_eV_per_atom": 6.08, "band_gap_eV": 0.0, "states_at_fermi_level_per_eV_per_atom": 0.8, "unenhanced_sommerfeld_coefficient_mJ_per_K2_per_mol_of_atoms": 1.88, "density_g_per_cm3": 10.02, "volume_Å3_per_atom": 17.6, "magnetic_order": "none", "formation_energy_with_spin_orbit_eV_per_atom": -0.069, "band_gap_with_spin_orbit_eV": 0.0, "states_at_fermi_level_with_spin_orbit_per_eV_per_atom": 0.81, "dimensions_of_bonding": 3, "is_polar": false, "nearest_neighbours_Å": {"Zr–Ni": 2.83, "Zr–W": 2.85}, "neighbours": {"Zr": "4 Ni at 2.83 Å, 4 W at 2.85 Å and 6 Zr (1 at 3.19, 1 at 3.27 and 4 at 3.30 Å)", "W": "8 Zr at 2.85 Å, 2 Ni at 3.23 Å and 4 W at 3.30 Å", "Ni": "8 Zr at 2.83 Å, 2 W at 3.23 Å and 4 Ni at 3.30 Å"}, "lowest_mixture_of_other_formulas": [{"formula": "Zr2Ni", "space_group": "I4/mcm", "share_of_atoms": 0.375, "formation_energy_eV_per_atom": -0.305, "structure_is_from": "the Materials Project"}, {"formula": "ZrW2", "space_group": "Fd-3m", "share_of_atoms": 0.375, "formation_energy_eV_per_atom": -0.135, "structure_is_from": "the Materials Project"}, {"formula": "ZrNi", "space_group": "Cmcm", "share_of_atoms": 0.25, "formation_energy_eV_per_atom": -0.456, "structure_is_from": "the Materials Project"}], "energy_above_that_mixture_meV_per_atom": 199}, "notes_on_the_results": {"notes": ["No lower state came from starting with parallel or opposed spins."]}, "run_times": {"relaxation_and_ground_state": ["The learned potential PET-OMat, first guess at the structure, which DFT may not use (4 atoms): 7 s on 4 vCPUs (AMD EPYC).", "Our DFT code, r²SCAN single point, 17 runs: from 8 s (4 atoms, 432 k-points, light settings) to 34 s (8 atoms, 216 k-points, spin-polarised, light settings) on 4 vCPUs (Intel Xeon), summing to 4.2 min.", "Our DFT code, r²SCAN relaxation (4 atoms, 512 k-points, 5 steps): 24 s on 4 vCPUs (Intel Xeon).", "Our DFT code, r²SCAN relaxation (4 atoms, 2,800 k-points, 5 steps): 6 s on 16 vCPUs (AMD EPYC).", "Our DFT code, r²SCAN single point with band energies (4 atoms, 576 k-points, bands at 269 k-points): 15 s on 4 vCPUs (Intel Xeon).", "Our DFT code, r²SCAN single point with density of states (4 atoms, 2,000 k-points): 21 s on 4 vCPUs (Intel Xeon).", "Our DFT code, r²SCAN+SOC single point with density of states (4 atoms, 2,000 k-points): 38 s on 16 vCPUs (Intel Xeon).", "Together these used 33 vCPU-minutes."]}}